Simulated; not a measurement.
{"material": "amorphous SiO₂/largely crystalline HfO₂ with an oxide layer of 50% Rb and 50% Tb", "family": "dipole layers between amorphous silica and largely crystalline hafnia", "design": {"dopant": "Rb", "codopant": "Tb", "share": 50}, "added_cations_1e14_per_cm2": {"Rb": 3.63, "Tb": 3.63}, "method": "Learned potentials made this structure. NEP89 quenched the two films, and PET-MAD relaxed them, and then, with every mass set to 25 u, melted the middle of the stack at 5000 K, held it at 3200 K for 4.5 ps, cooled it to 1400 K in 9 ps and then to 100 K, and relaxed it. r²SCAN in our DFT code at 500 eV (PAW, Γ point, dipole correction) then relaxed it for up to 12 steps, towards 0.12 eV/Å. Atoms tagged 0 stayed where the potentials put them, and those tagged 2 moved as one body. The undoped stacks' and crystalline oxides' values were calculated beforehand in our DFT code, with the same PAW files. A threshold shift is the vacuum step of a blank, which is the same stack with a layer of HfO₂, less this stack's. The learned potential is poor for open 4f shells, so it melted Y in place of Tb, and only the DFT relaxation tells the two apart. There Tb is trivalent, with its 4f electrons held in the core, so their levels are left out of the gap.", "check_against_measurements": "This method missed its check: for six elements, differences between mean shifts were 0.32 V off, where 0.25 was allowed and predicting no change gives 0.44. That supports a large change's direction, and not its size. The other quantities are unchecked. No measured shift was compared for Rb. No measured shift was compared for Tb.", "limits": "There is no silicon channel, gate metal or fixed charge, and the layer was put at the interface by hand. The potentials have no explicit long-range electrostatics. PET-MAD's energies favour large dipoles more than r²SCAN's do, so it probably exaggerates differences between layers. The slab's free faces can set its gap. The melt's height is fixed by an assumed volume for each oxide, which the added thickness mostly repeats.", "note": "This is one small glass. Its step scatters from glass to glass by 0.6 to 1.2 V, depending on the layer, so only the mean of many is a prediction. A state's shares are as our DFT code divides it among the atoms, and another division would give other shares.", "caution": "Some of these results are doubtful; see the notes after them.", "zero_of_the_shifts": "The blank only adds HfO₂ to HfO₂, which should shift nothing, yet its vacuum step lies 0.26 ± 0.05 V from that of the stack with no layer, for an unknown cause. So the zero of these shifts is unsure by about that much, and those from the blank were mostly more negative than the measured ones.", "threshold_shift_of_all_cells_V": {"mean": -1.155, "standard_error": 0.095, "cells": 125, "mean_from_the_stack_with_no_layer": -0.887}, "r2SCAN": {"vacuum_step_hafnia_less_silica_eV": -1.387, "slab_gap_eV": 3.493, "highest_filled_state_shares": {"O": 0.94, "Si": 0.04, "Hf": 0.0, "Rb": 0.01, "Tb": 0.0}, "lowest_empty_state_shares": {"O": 0.48, "Si": 0.0, "Hf": 0.51, "Rb": 0.0, "Tb": 0.02}, "threshold_shift_V": -0.257, "largest_force_left_eV_per_angstrom": 0.116, "dopants": {"Rb": {"effective_coordination_number": 4.81, "oxygen_bond_angstrom": 2.881, "share_of_its_oxygens_on_Si": 0.62, "share_of_its_oxygens_on_Hf": 0.5}, "Tb": {"effective_coordination_number": 5.35, "oxygen_bond_angstrom": 2.288, "share_of_its_oxygens_on_Si": 0.15, "share_of_its_oxygens_on_Hf": 0.95}}, "Si_O_Si_bridges": 44, "oxygens_on_one_Si": 8, "O_O_bonds": 0}, "structure_from_the_learned_potentials": {"cell_angstrom": [10.5, 10.5, 29.0], "elements": "O O O O O O Si Si Si O O O Si O Si Si Si Si O O O O O Si O O O Si O O Si O O O Si O O O Si O O Si O O O O O Si Si O Si O O O O O Si O O Si O Si O Si Si Si O O Si O O O O Hf Hf O Hf Hf O O Hf O O O Hf O O O O O O O Hf O Hf O O O O O Hf Hf O O O Hf Hf Hf O Hf O Hf O O O Hf O Hf O O O O O Hf O O O O O Hf O O Hf O Hf O O O Hf O O Hf Hf O Rb O O Rb Tb O O Tb O Tb O O Rb Rb Tb O", "tags": "1100110000001101000110000111010110110110110000010000101110000101010101111222211212222121212221212122212221121111211212122121111222121111111122121111111111111111", "positions_angstrom": [[0.878, 5.061, 11.814], [3.131, 5.548, 10.486], [2.245, 6.961, 5.837], [9.739, 0.756, 5.05], [0.498, 1.13, 10.873], [6.926, 10.218, 10.197], [4.377, 3.445, 6.618], [8.325, 4.834, 6.398], [2.793, 5.748, 6.765], [3.972, 4.904, 5.986], [1.731, 2.239, 8.688], [9.006, 8.667, 5.378], [4.468, 0.188, 13.767], [4.323, 0.09, 10.009], [6.05, 4.673, 8.626], [10.444, 9.755, 14.128], [5.438, 9.182, 6.454], [8.047, 7.608, 6.175], [8.058, 1.578, 6.821], [2.275, 3.032, 11.018], [4.01, 7.969, 10.395], [2.16, 9.079, 7.587], [0.265, 2.458, 6.627], [9.608, 6.411, 8.409], [4.755, 3.789, 8.178], [6.906, 4.098, 9.892], [4.551, 9.636, 12.505], [0.785, 10.065, 11.139], [3.973, 8.956, 5.779], [8.679, 4.327, 11.846], [6.451, 1.424, 6.699], [6.506, 0.626, 17.517], [3.51, 4.303, 12.753], [10.213, 9.863, 7.257], [9.989, 4.734, 10.962], [10.355, 3.477, 10.012], [1.187, 9.284, 5.18], [5.51, 6.094, 9.221], [4.77, 3.341, 13.249], [9.506, 5.06, 7.511], [9.57, 6.0, 9.988], [2.452, 4.545, 11.545], [5.422, 9.258, 8.097], [1.712, 4.614, 7.237], [3.032, 2.526, 6.504], [6.487, 8.022, 6.048], [5.645, 2.652, 5.986], [4.0, 6.569, 9.558], [9.346, 2.083, 5.961], [3.34, 6.514, 8.078], [2.411, 8.58, 6.051], [6.914, 4.845, 7.245], [0.452, 0.694, 14.629], [8.411, 7.38, 7.784], [0.371, 9.325, 9.757], [10.436, 9.625, 12.451], [1.084, 2.432, 10.132], [0.404, 7.352, 8.181], [8.251, 6.157, 5.461], [1.647, 2.975, 7.259], [6.047, 0.08, 5.895], [3.838, 9.462, 11.033], [5.942, 1.275, 8.231], [7.028, 4.584, 11.485], [10.173, 9.781, 5.636], [5.76, 10.458, 9.185], [8.738, 3.546, 5.477], [6.132, 3.451, 12.335], [0.667, 8.96, 8.201], [6.64, 6.034, 11.881], [2.303, 9.718, 11.437], [5.01, 3.92, 14.729], [1.882, 4.94, 20.196], [2.032, 4.59, 22.418], [9.029, 4.584, 22.424], [0.28, 0.449, 22.126], [0.285, 7.174, 23.519], [8.071, 7.546, 20.053], [3.791, 0.167, 18.284], [7.283, 5.699, 22.139], [5.381, 2.604, 17.735], [7.283, 0.45, 22.133], [5.534, 6.03, 23.95], [0.264, 3.171, 21.935], [3.781, 1.921, 23.519], [9.94, 7.279, 19.473], [2.03, 0.781, 23.936], [4.269, 1.774, 16.323], [5.529, 3.218, 23.903], [2.444, 5.591, 17.668], [2.04, 8.474, 23.882], [3.799, 8.423, 21.93], [0.276, 1.922, 23.518], [8.479, 1.897, 19.661], [3.79, 7.176, 23.518], [9.784, 9.409, 17.564], [9.036, 8.471, 23.896], [7.65, 7.114, 16.188], [2.036, 6.034, 23.942], [2.024, 3.22, 23.885], [5.536, 9.836, 22.414], [0.612, 5.782, 18.592], [9.032, 0.776, 23.944], [3.785, 0.45, 22.124], [5.54, 8.472, 23.894], [7.313, 3.814, 19.751], [0.319, 9.492, 19.247], [5.535, 4.585, 22.426], [4.548, 6.698, 19.288], [3.848, 1.152, 20.007], [4.479, 8.376, 16.995], [3.413, 4.545, 15.857], [5.527, 0.776, 23.941], [8.929, 9.324, 14.548], [0.033, 3.908, 18.262], [7.279, 1.922, 23.526], [0.593, 1.024, 18.911], [9.031, 9.835, 22.417], [2.248, 10.114, 20.353], [9.038, 6.028, 23.948], [3.789, 3.171, 21.937], [4.366, 1.736, 13.239], [3.787, 5.698, 22.134], [9.337, 8.113, 16.159], [7.376, 5.925, 19.188], [4.793, 4.613, 17.436], [5.375, 10.072, 20.326], [9.023, 3.219, 23.901], [7.277, 3.169, 21.941], [2.034, 9.84, 22.41], [8.909, 9.695, 20.263], [0.282, 5.696, 22.133], [3.703, 4.919, 19.323], [3.562, 2.822, 18.93], [7.162, 0.226, 19.393], [9.132, 4.388, 20.384], [7.154, 3.49, 17.804], [3.242, 6.277, 15.068], [4.964, 10.281, 16.493], [5.472, 4.433, 20.339], [0.279, 8.421, 21.933], [7.288, 7.176, 23.525], [10.311, 2.656, 19.763], [7.289, 8.42, 21.935], [5.622, 7.288, 13.914], [5.838, 1.899, 19.663], [1.751, 8.238, 18.469], [9.149, 4.06, 15.769], [1.963, 1.332, 16.048], [1.904, 3.336, 15.611], [0.728, 8.563, 14.973], [3.718, 8.616, 19.402], [0.107, 6.593, 16.764], [6.071, 6.717, 17.602], [7.008, 8.609, 18.807], [5.806, 10.386, 14.642], [8.104, 8.129, 11.132], [7.818, 1.082, 12.329], [2.216, 7.617, 16.305], [3.322, 10.307, 14.918]]}, "structure_after_r2SCAN": {"cell_angstrom": [10.5, 10.5, 29.0], "elements": "O O O O O O Si Si Si O O O Si O Si Si Si Si O O O O O Si O O O Si O O Si O O O Si O O O Si O O Si O O O O O Si Si O Si O O O O O Si O O Si O Si O Si Si Si O O Si O O O O Hf Hf O Hf Hf O O Hf O O O Hf O O O O O O O Hf O Hf O O O O O Hf Hf O O O Hf Hf Hf O Hf O Hf O O O Hf O Hf O O O O O Hf O O O O O Hf O O Hf O Hf O O O Hf O O Hf Hf O Rb O O Rb Tb O O Tb O Tb O O Rb Rb Tb O", "tags": "1100110000001101000110000111010110110110110000010000101110000101010101111222211212222121212221212122212221121111211212122121111222121111111122121111111111111111", "positions_angstrom": [[0.869, 5.11, 11.847], [3.146, 5.61, 10.527], [2.245, 6.961, 5.837], [9.739, 0.756, 5.05], [0.536, 1.218, 10.817], [6.745, 10.247, 10.282], [4.377, 3.445, 6.618], [8.325, 4.834, 6.398], [2.793, 5.748, 6.765], [3.972, 4.904, 5.986], [1.731, 2.239, 8.688], [9.006, 8.667, 5.378], [4.424, 0.267, 13.62], [4.167, 0.128, 9.874], [6.05, 4.673, 8.626], [10.504, 10.114, 13.987], [5.438, 9.182, 6.454], [8.047, 7.608, 6.175], [8.058, 1.578, 6.821], [2.314, 3.123, 11.012], [4.015, 8.007, 10.335], [2.16, 9.079, 7.587], [0.265, 2.458, 6.627], [9.608, 6.411, 8.409], [4.755, 3.789, 8.178], [6.931, 4.095, 9.868], [4.469, 9.717, 12.374], [0.739, 10.15, 11.058], [3.973, 8.956, 5.779], [8.694, 4.321, 11.829], [6.451, 1.424, 6.699], [6.753, 0.959, 17.064], [3.485, 4.385, 12.826], [10.213, 9.863, 7.257], [9.999, 4.777, 10.964], [10.41, 3.572, 9.978], [1.187, 9.284, 5.18], [5.51, 6.09, 9.222], [4.769, 3.393, 13.227], [9.506, 5.06, 7.511], [9.564, 6.034, 9.993], [2.452, 4.62, 11.584], [5.422, 9.258, 8.097], [1.712, 4.614, 7.237], [3.032, 2.526, 6.504], [6.487, 8.022, 6.048], [5.645, 2.652, 5.986], [4.007, 6.588, 9.548], [9.346, 2.083, 5.961], [3.34, 6.514, 8.078], [2.411, 8.58, 6.051], [6.914, 4.845, 7.245], [0.702, 0.97, 14.459], [8.411, 7.38, 7.784], [0.286, 9.378, 9.714], [10.323, 9.845, 12.345], [1.128, 2.521, 10.124], [0.404, 7.352, 8.181], [8.251, 6.157, 5.461], [1.647, 2.975, 7.259], [6.047, 0.08, 5.895], [3.753, 9.498, 10.929], [5.942, 1.275, 8.231], [7.052, 4.603, 11.449], [10.173, 9.781, 5.636], [5.667, 10.482, 9.178], [8.738, 3.546, 5.477], [6.106, 3.509, 12.285], [0.667, 8.96, 8.201], [6.716, 6.074, 11.803], [2.216, 9.67, 11.361], [5.09, 3.98, 14.702], [2.091, 5.259, 19.813], [2.238, 5.011, 21.986], [9.236, 5.005, 21.992], [0.487, 0.87, 21.694], [0.492, 7.595, 23.087], [8.216, 7.938, 19.651], [3.9, 0.367, 17.901], [7.49, 6.12, 21.707], [5.595, 2.993, 17.125], [7.49, 0.871, 21.701], [5.741, 6.451, 23.518], [0.471, 3.591, 21.503], [3.988, 2.342, 23.087], [10.088, 7.696, 19.119], [2.237, 1.202, 23.504], [4.413, 1.86, 15.982], [5.735, 3.639, 23.471], [2.636, 5.939, 17.298], [2.247, 8.895, 23.45], [4.006, 8.844, 21.498], [0.483, 2.343, 23.086], [8.717, 2.288, 19.159], [3.996, 7.597, 23.086], [10.121, 9.805, 17.245], [9.242, 8.892, 23.464], [7.829, 7.413, 15.806], [2.242, 6.455, 23.51], [2.23, 3.641, 23.453], [5.742, 10.256, 21.982], [0.822, 6.228, 18.261], [9.238, 1.197, 23.512], [3.991, 0.871, 21.692], [5.746, 8.893, 23.462], [7.523, 4.167, 19.272], [0.55, 9.819, 18.951], [5.741, 5.006, 21.994], [4.77, 6.962, 18.954], [4.076, 1.476, 19.522], [4.68, 8.566, 16.724], [3.391, 4.916, 15.572], [5.733, 1.196, 23.51], [8.99, 9.86, 14.524], [0.274, 4.328, 17.863], [7.486, 2.343, 23.094], [0.91, 1.452, 18.413], [9.237, 10.256, 21.985], [2.422, 10.487, 19.944], [9.245, 6.449, 23.516], [3.996, 3.592, 21.505], [4.278, 1.826, 13.134], [3.994, 6.119, 21.702], [9.479, 8.458, 15.928], [7.586, 6.294, 18.814], [4.926, 4.977, 17.043], [5.61, 10.47, 19.89], [9.229, 3.64, 23.47], [7.484, 3.59, 21.509], [2.24, 10.26, 21.978], [9.124, 10.114, 19.857], [0.488, 6.117, 21.701], [3.917, 5.2, 18.942], [3.768, 3.112, 18.408], [7.407, 0.632, 18.928], [9.337, 4.759, 19.949], [7.347, 3.936, 17.302], [3.244, 6.6, 14.668], [5.189, 10.472, 16.239], [5.694, 4.753, 19.916], [0.486, 8.842, 21.501], [7.494, 7.596, 23.093], [10.559, 3.065, 19.31], [7.496, 8.841, 21.504], [5.732, 7.522, 13.672], [6.048, 2.282, 19.092], [1.925, 8.422, 18.242], [9.622, 4.412, 15.299], [2.084, 1.565, 16.102], [2.002, 3.568, 15.491], [0.715, 8.787, 14.648], [3.928, 8.877, 19.084], [0.291, 6.953, 16.458], [6.249, 6.92, 17.197], [7.243, 9.002, 18.351], [5.867, 10.53, 14.336], [8.108, 8.211, 10.981], [7.764, 1.11, 12.365], [2.409, 8.076, 15.92], [3.388, 10.28, 14.835]]}, "notes_on_the_results": {"known_limit": "Where our DFT code holds a lanthanide's 4f shell in the core, it uses pslibrary's PAW files with an added f projector. That projector was set by agreement with VASP, so a repeat in VASP isn't wholly independent. "}, "run_times": ["melt and quench of 2 cells with the learned potential PET-MAD, 64 runs (160 atoms): 2,003 to 4,885 s each on 4 vCPUs (AMD EPYC, Intel Xeon).", "r²SCAN relaxation in our DFT code, 125 runs (160 atoms): 117 to 984 s each on 16 vCPUs (AMD EPYC, Intel Xeon).", "HSE06 single point in our DFT code, 4 runs (160 atoms): 508 to 634 s each on 16 vCPUs (AMD EPYC)."]}